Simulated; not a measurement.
{"formula": "V6MoRu", "space_group": "Amm2", "property": "electric field gradients and quadrupole couplings", "method": {"name": "r²SCAN", "program": "dft", "known_error": "In our tests on 74 crystals, 83 quadrupole couplings of various elements lay typically 10% from the measured ones, and within 25% four times in five, though small ones can be far off."}, "notes": ["The gradients are for atoms at rest. Vzz is the tensor's principal value of largest size. A coupling is the size of eQVzz/h, for the isotope's tabulated quadrupole moment Q (Stone, IAEA, INDC(NDS)-0833, 2021). A site's number counts its element's sites in the structure's order."], "caution": "Some of these results are doubtful; see the notes after them.", "values": {"sites": {"V1": {"Vzz_1e21_V_per_m2": -0.21, "asymmetry": 0.38, "Vzz_axis": "along a", "isotope": "51V", "quadrupole_coupling_size_MHz": 0.261, "highest_NQR_line_MHz": 0.055}, "V2": {"Vzz_1e21_V_per_m2": 1.95, "asymmetry": 0.19, "Vzz_axis": "along c", "isotope": "51V", "quadrupole_coupling_size_MHz": 2.45, "highest_NQR_line_MHz": 0.523}, "V3": {"Vzz_1e21_V_per_m2": -0.93, "asymmetry": 0.05, "Vzz_axis": "at 47° to its shortest bond (to V)", "isotope": "51V", "quadrupole_coupling_size_MHz": 1.17, "highest_NQR_line_MHz": 0.251}, "V4": {"Vzz_1e21_V_per_m2": -0.32, "asymmetry": 0.88, "Vzz_axis": "at 85° to its shortest bond (to Ru)", "isotope": "51V", "quadrupole_coupling_size_MHz": 0.406, "highest_NQR_line_MHz": 0.08}, "Mo": {"Vzz_1e21_V_per_m2": -4.09, "asymmetry": 0.92, "isotope": "95Mo", "quadrupole_coupling_size_MHz": 2.18, "highest_NQR_line_MHz": 0.583}, "Ru": {"Vzz_1e21_V_per_m2": 1.77, "asymmetry": 0.8, "isotope": "101Ru", "quadrupole_coupling_size_MHz": 19.7, "highest_NQR_line_MHz": 5.38}}}, "structure": {"cell": {"a": 4.32, "b": 8.291, "c": 6.021}, "sites": [["V", "2a", 0, 0, 0], ["V", "2b", 0.5, 0, 0.2459], ["V", "4d", 0, 0.2462, 0.2477], ["V", "4e", 0.5, 0.2466, 0.9978], ["Mo", "2a", 0, 0, 0.4946], ["Ru", "2b", 0.5, 0, 0.7528]], "relaxed_in": "r²SCAN", "starting_structure": "a calculated one from the Alexandria database"}, "ground_state": {"method": "r²SCAN", "program": "dft", "energy_above_hull_meV_per_atom": 36, "magnetic_order": "none"}, "notes_on_the_results": {"notes": ["At V1, a coarser mesh of k-points changes the gradient by 7%.", "At V4, a coarser mesh of k-points changes the gradient by 6%.", "By Löwdin's projections, V2's d orbitals hold 4.01 electrons, and dxy + dx²−y² − (dxz + dyz)/2 − dz² is −0.04, with z along the axis of Vzz; V3's d orbitals hold 4.01 electrons, and dxy + dx²−y² − (dxz + dyz)/2 − dz² is −0.01, with z along the axis of Vzz; V4's d orbitals hold 3.96 electrons, and dxy + dx²−y² − (dxz + dyz)/2 − dz² is −0.13, with z along the axis of Vzz. These counts move charge from anions to cations, so they compare only between sites with like neighbours, and to about 0.03 electron. A positive imbalance makes Vzz more positive, but uneven p orbitals, which aren't counted, often outweigh it.", "At Mo and Ru, a coarser mesh of k-points may change the gradient by up to a quarter, or by 0.04 × 10²¹ V/m² where it is small.", "Where the asymmetry is near 1, Vzz's sign and axis say little.", "The remaining notes are on the crystal's structure and ground state.", "Another structure of this formula, one from OQMD in space group P4/mmm, lies 20 meV per atom below the crystal."]}, "run_times": {"this_property": ["r²SCAN single point with electric field gradients, 2 runs (8 atoms): 19 s (1,728 k-points) and 62 s (3,840 k-points) on 16 vCPUs.", "r²SCAN single point (8 atoms, 768 k-points): 48 s on 4 vCPUs (AMD EPYC).", "Together these used 25 vCPU-minutes."]}}